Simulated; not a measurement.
{"formula": "NiCo4VS8", "space_group": "R3m", "property": "infrared spectrum", "method": {"name": "r²SCAN+U (U = 2.3 eV on Co, 2.4 eV on Ni and 1 eV on V), from the harmonic vibrations at Γ and the Born charges, with those charges from Berry phases, and with the electronic permittivity in HSE06", "program": "dft", "known_error": "In our tests of r²SCAN on 200 measured infrared and Raman lines of 41 crystals, half of the frequencies were within 1.6% and nine in ten within 7%, soft ones worst, but no intensity was compared with a measurement; none of those tests was on a magnet or was in r²SCAN+U."}, "notes": ["By symmetry, the optical modes are 23A′ + 16A″, seen in both Raman and infrared spectra.", "Only a few kinds of bond are examined in naming a mode's motion, so it may also stretch others.", "The lines are at their harmonic, transverse frequencies. Stability away from Γ wasn't calculated. Intensities are areas, averaged over directions and for a mole of the formula as it's written. A relative one has the largest as 100. Brackets give the direction of the field that is absorbed. Only the main shares of the kinetic energy are given.", "The remaining notes are on the crystal's structure and ground state.", "r²SCAN's large moments can open a gap in a chalcogenide or pnictide of Fe, Co or Ni that is really a metal, as FeSe is, though a real gap may also be over twice as wide.", "r²SCAN can choose the wrong magnetic order, or give one to a crystal that really has none."], "caution": "Some of these results are doubtful; see the notes after them.", "values": {"infrared_active_lines": 39, "strongest_line_cm-1": 238, "its_intensity_km_per_mol": 232, "total_intensity_km_per_mol": 1699, "highest_polar_longitudinal_frequency_cm-1": 445, "lines": [{"frequency_cm-1": 130, "symmetry": "A′ (⊥ b)", "relative_intensity": 5, "raman_active": true, "kinetic_energy": "Ni 64%, S 20%, Co 16%"}, {"frequency_cm-1": 140, "symmetry": "A′ (⊥ b)", "relative_intensity": 3, "raman_active": true, "kinetic_energy": "Co 42%, S 33%, V 23%"}, {"frequency_cm-1": 142, "symmetry": "A″ (∥ b)", "relative_intensity": 15, "raman_active": true, "kinetic_energy": "Co 62%, S 31%"}, {"frequency_cm-1": 146, "symmetry": "A′ (⊥ b)", "relative_intensity": 6, "raman_active": true, "kinetic_energy": "Co 46%, V 26%, S 23%"}, {"frequency_cm-1": 146, "symmetry": "A″ (∥ b)", "relative_intensity": 2, "raman_active": true, "kinetic_energy": "Co 38%, Ni 34%, S 27%"}, {"frequency_cm-1": 149, "symmetry": "A′ (⊥ b)", "relative_intensity": 13, "raman_active": true, "kinetic_energy": "Ni 60%, S 20%"}, {"frequency_cm-1": 158, "symmetry": "A″ (∥ b)", "relative_intensity": 3, "raman_active": true, "kinetic_energy": "S 36%, V 32%, Co 29%"}, {"frequency_cm-1": 159, "symmetry": "A′ (⊥ b)", "relative_intensity": 11, "raman_active": true, "kinetic_energy": "Co 61%, S 29%"}, {"frequency_cm-1": 161, "symmetry": "A″ (∥ b)", "relative_intensity": 1, "raman_active": true, "kinetic_energy": "Co 46%, S 36%, Ni 16%"}, {"frequency_cm-1": 215, "symmetry": "A′ (⊥ b)", "relative_intensity": 5, "raman_active": true, "kinetic_energy": "S 48%, Co 32%, V 17%"}, {"frequency_cm-1": 220, "symmetry": "A″ (∥ b)", "relative_intensity": 33, "raman_active": true, "kinetic_energy": "Co 43%, V 29%, S 20%"}, {"frequency_cm-1": 238, "symmetry": "A′ (⊥ b)", "relative_intensity": 100, "raman_active": true, "kinetic_energy": "Co 52%, V 23%"}, {"frequency_cm-1": 241, "symmetry": "A″ (∥ b)", "relative_intensity": 6, "raman_active": true, "kinetic_energy": "S 93%"}, {"frequency_cm-1": 253, "symmetry": "A′ (⊥ b)", "relative_intensity": 15, "raman_active": true, "kinetic_energy": "Co 66%, S 30%"}, {"frequency_cm-1": 261, "symmetry": "A″ (∥ b)", "relative_intensity": 8, "raman_active": true, "kinetic_energy": "S 96%"}, {"frequency_cm-1": 262, "symmetry": "A″ (∥ b)", "relative_intensity": 1, "raman_active": true, "kinetic_energy": "Co 75%"}, {"frequency_cm-1": 262, "symmetry": "A′ (⊥ b)", "relative_intensity": 1, "raman_active": true, "kinetic_energy": "S 56%, Co 26%"}, {"frequency_cm-1": 267, "symmetry": "A′ (⊥ b)", "relative_intensity": 0, "raman_active": true, "kinetic_energy": "S 94%"}, {"frequency_cm-1": 274, "symmetry": "A″ (∥ b)", "relative_intensity": 1, "raman_active": true, "kinetic_energy": "S 96%"}, {"frequency_cm-1": 285, "symmetry": "A′ (⊥ b)", "relative_intensity": 41, "raman_active": true, "kinetic_energy": "Co 76%"}, {"frequency_cm-1": 299, "symmetry": "A′ (⊥ b)", "relative_intensity": 10, "raman_active": true, "kinetic_energy": "S 90%"}, {"frequency_cm-1": 310, "symmetry": "A′ (⊥ b)", "relative_intensity": 16, "raman_active": true, "kinetic_energy": "S 81%, Co 16%"}, {"frequency_cm-1": 314, "symmetry": "A″ (∥ b)", "relative_intensity": 16, "raman_active": true, "kinetic_energy": "S 79%, Co 17%"}, {"frequency_cm-1": 319, "symmetry": "A′ (⊥ b)", "relative_intensity": 33, "raman_active": true, "kinetic_energy": "S 79%"}, {"frequency_cm-1": 319, "symmetry": "A″ (∥ b)", "relative_intensity": 15, "raman_active": true, "kinetic_energy": "S 72%, Co 27%"}, {"frequency_cm-1": 324, "symmetry": "A″ (∥ b)", "relative_intensity": 54, "raman_active": true, "kinetic_energy": "S 71%, Co 26%"}, {"frequency_cm-1": 326, "symmetry": "A′ (⊥ b)", "relative_intensity": 71, "raman_active": true, "kinetic_energy": "S 68%, Co 28%"}, {"frequency_cm-1": 340, "symmetry": "A″ (∥ b)", "relative_intensity": 0, "raman_active": true, "kinetic_energy": "S 76%, Co 16%"}, {"frequency_cm-1": 345, "symmetry": "A′ (⊥ b)", "relative_intensity": 30, "raman_active": true, "kinetic_energy": "S 66%, Co 25%"}, {"frequency_cm-1": 350, "symmetry": "A′ (⊥ b)", "relative_intensity": 28, "raman_active": true, "kinetic_energy": "S 59%, Co 40%"}, {"frequency_cm-1": 354, "symmetry": "A″ (∥ b)", "relative_intensity": 15, "raman_active": true, "kinetic_energy": "S 58%, Co 41%"}, {"frequency_cm-1": 361, "symmetry": "A′ (⊥ b)", "relative_intensity": 0, "raman_active": true, "kinetic_energy": "S 84%"}, {"frequency_cm-1": 369, "symmetry": "A′ (⊥ b)", "relative_intensity": 24, "raman_active": true, "kinetic_energy": "S 84%"}, {"frequency_cm-1": 375, "symmetry": "A″ (∥ b)", "relative_intensity": 65, "raman_active": true, "kinetic_energy": "S 84%"}, {"frequency_cm-1": 389, "symmetry": "A′ (⊥ b)", "relative_intensity": 22, "raman_active": true, "kinetic_energy": "S 80%, Co 16%"}, {"frequency_cm-1": 393, "symmetry": "A″ (∥ b)", "relative_intensity": 26, "raman_active": true, "kinetic_energy": "S 72%", "motion": "stretches V–S and Ni–S"}, {"frequency_cm-1": 394, "symmetry": "A′ (⊥ b)", "relative_intensity": 2, "raman_active": true, "kinetic_energy": "S 85%"}, {"frequency_cm-1": 419, "symmetry": "A′ (⊥ b)", "relative_intensity": 6, "raman_active": true, "kinetic_energy": "S 87%", "motion": "stretches V–S and Ni–S"}, {"frequency_cm-1": 444, "symmetry": "A′ (⊥ b)", "relative_intensity": 27, "raman_active": true, "kinetic_energy": "S 74%, V 20%", "motion": "stretches V–S"}]}, "structure": {"cell": {"a": 6.792, "c": 15.789}, "sites": [["Ni", "3a", 0, 0, 0], ["Co", "3a", 0, 0, 0.2437], ["Co", "9b", 0.1697, 0.8303, 0.4551], ["V", "3a", 0, 0, 0.6521], ["S", "3a", 0, 0, 0.3834], ["S", "3a", 0, 0, 0.864], ["S", "9b", 0.1661, 0.8339, 0.7149], ["S", "9b", 0.1839, 0.8161, 0.2041]], "relaxed_in": "r²SCAN", "starting_structure": "a calculated one from the Alexandria database"}, "ground_state": {"method": "r²SCAN", "program": "dft", "energy_above_hull_meV_per_atom": 29, "magnetic_order": "antiferromagnetic", "kind_of_order_is_decided_in_this_method": false}, "notes_on_the_results": {"notes": ["Those differ slightly, which adds to the error of any difference between the runs, and can by itself fail a check.", "In r²SCAN the gap is under 0.3 eV, so the crystal was relaxed again in r²SCAN+U, with a U of 2.3 eV on Co, 2.4 eV on Ni and 1 eV on V. These results are for that crystal, and the structure that is given is the one from which it began. The new cell is 5.7% larger, with the space group Cm, and its gap on the k-mesh is 0.56 eV. Any axes, sites and symmetries in these results are that group's. In our tests HSE06's electronic permittivity was 5% below the measured one in MnO, and 7 to 25% below PBEsol+U's in four oxides.", "The Born charges, as means over directions and each element's atoms, are −0.94 for Ni, 0.45 for Co, 2.37 for V and −0.40 for S. A line's dipole needn't follow from the mean Born charges, since their principal values run from −1.82 to 0.06 for Ni, from −1.57 to 1.93 for Co, from 1.06 to 4.80 for V and from −1.46 to 1.97 for S.", "In r²SCAN+U the crystal relaxed again into space group Cm. So the given structure's own values may differ.", "The remaining notes are on the crystal's structure and ground state.", "The magnetic order is undecided, since the states that were compared may fill their orbitals differently."]}, "run_times": {"this_property": ["r²SCAN+U single point, 2 runs (28 atoms, 24 k-points, spin-polarised): 33 to 36 s each on 16 vCPUs (Intel Xeon).", "r²SCAN+U search for the lowest filling of the orbitals (28 atoms, 8 k-points, spin-polarised, light settings): 5.2 min on 4 vCPUs (Intel Xeon).", "r²SCAN+U relaxation (28 atoms, 48 k-points, spin-polarised, 16 steps): 3.9 min on 16 vCPUs (Intel Xeon).", "r²SCAN+U single point, 2 runs (28 atoms, 96 k-points, spin-polarised): 3.8 to 5.0 min each on 16 vCPUs (Intel Xeon).", "r²SCAN+U single point with band energies, 3 runs (28 atoms, 96 k-points, spin-polarised): from 91 s (bands at 20 k-points) to 3.1 min (bands at 121 k-points) on 16 vCPUs (Intel Xeon), summing to 6.7 min.", "r²SCAN+U finite-difference Γ-point phonons with their ground state (28 atoms, 96 k-points, spin-polarised): 2.1 h on 16 vCPUs (Intel Xeon).", "r²SCAN+U single point with Berry-phase polarisation, 51 runs (28 atoms, 144 k-points, spin-polarised): 1.7 to 7.9 min each on 16 vCPUs, summing to 3.8 h.", "HSE06 single point (28 atoms, 24 k-points, spin-polarised): 67 min on 16 vCPUs (Intel Xeon).", "HSE06 DFPT permittivity and Born charges with their ground state (28 atoms, 24 k-points, further k-points of its own for the field's response, spin-polarised): 29 min on 32 vCPUs (Intel Xeon).", "Together these used 133 vCPU-hours."]}}